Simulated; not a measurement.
{"material": "amorphous SiO₂/largely crystalline HfO₂ with an oxide layer of 50% Ta and 50% V", "family": "dipole layers between amorphous silica and largely crystalline hafnia", "design": {"dopant": "Ta", "codopant": "V", "share": 50}, "added_cations_1e14_per_cm2": {"Ta": 3.63, "V": 3.63}, "method": "Learned potentials made this structure. NEP89 quenched the two films, and PET-MAD relaxed them, and then, with every mass set to 25 u, melted the middle of the stack at 5000 K, held it at 3200 K for 4.5 ps, cooled it to 1400 K in 9 ps and then to 100 K, and relaxed it. r²SCAN at 500 eV (PAW, Γ point, dipole correction) then relaxed it for up to 12 steps, towards 0.12 eV/Å. Atoms tagged 0 stayed where the potentials put them, and those tagged 2 moved as one body. The undoped stacks' and crystalline oxides' values were calculated beforehand in the DFT code, with the same PAW files. A threshold shift is the vacuum step of a blank, which is the same stack with a layer of HfO₂, less this stack's.", "check_against_measurements": "This method missed its check: for six elements, differences between mean shifts were 0.32 V off, where 0.25 was allowed and predicting no change gives 0.44. That supports a large change's direction, and not its size. The other quantities are unchecked. No measured shift was compared for V.", "limits": "There is no silicon channel, gate metal or fixed charge, and the layer was put at the interface by hand. The potentials have no explicit long-range electrostatics. PET-MAD's energies favour large dipoles more than r²SCAN's do, so it probably exaggerates differences between layers. The slab's free faces can set its gap. The melt's height is fixed by an assumed volume for each oxide, which the added thickness mostly repeats.", "note": "This is one small glass. Its step scatters from glass to glass by 0.6 to 1.2 V, depending on the layer, so only the mean of many is a prediction. A state's shares are as the DFT code divides it among the atoms, and another division would give other shares.", "zero_of_the_shifts": "The blank only adds HfO₂ to HfO₂, which should shift nothing, yet its vacuum step lies 0.26 ± 0.05 V from that of the stack with no layer, for an unknown cause. So the zero of these shifts is unsure by about that much, and those from the blank were mostly more negative than the measured ones.", "threshold_shift_of_all_cells_V": {"mean": -0.324, "standard_error": 0.056, "cells": 124, "mean_from_the_stack_with_no_layer": -0.07}, "r2SCAN": {"vacuum_step_hafnia_less_silica_eV": -1.483, "slab_gap_eV": 3.004, "highest_filled_state_shares": {"Si": 0.0, "O": 0.95, "Hf": 0.05, "V": 0.0, "Ta": 0.0}, "lowest_empty_state_shares": {"Si": 0.0, "O": 0.27, "Hf": 0.04, "V": 0.67, "Ta": 0.03}, "threshold_shift_V": 0.091, "largest_force_left_eV_per_angstrom": 1.547, "dopants": {"Ta": {"effective_coordination_number": 4.93, "oxygen_bond_angstrom": 1.926, "share_of_its_oxygens_on_Si": 0.21, "share_of_its_oxygens_on_Hf": 0.37}, "V": {"effective_coordination_number": 3.78, "oxygen_bond_angstrom": 1.702, "share_of_its_oxygens_on_Si": 0.12, "share_of_its_oxygens_on_Hf": 0.5}}, "Si_O_Si_bridges": 45, "oxygens_on_one_Si": 6, "O_O_bonds": 0}, "structure_from_the_learned_potentials": {"cell_angstrom": [10.5, 10.5, 30.0], "elements": "Si O O O O O O O O O Si Si O Si O O O O O Si O O Si Si Si O O Si O O O O O Si Si Si Si O O O Si O Si O O Si O Si O O O O O O O Si Si O O Si O Si Si O O Si O O O O O Si Hf Hf O Hf Hf O O O Hf O Hf O O O O O O O O O O O Hf Hf O O O O O O O O O O O Hf O O O Hf O Hf Hf O Hf O O Hf O Hf Hf O O Hf O O Hf O O Hf Hf O Hf O O O Hf O Hf O O Hf O V O V O O O O O O O V O O Ta V O O O O O O Ta O O O Ta Ta", "tags": "0100100000001111101000011001101000111101010101101010101100100110000111101112121222122222222111221122211212211212121112121222111221112121111212211111111111111111111111111111", "positions_angstrom": [[1.001, 0.464, 6.339], [0.792, 9.096, 10.106], [0.733, 9.462, 5.712], [10.414, 1.648, 5.997], [2.706, 8.935, 11.95], [9.079, 9.995, 8.676], [3.467, 5.588, 7.551], [7.79, 6.24, 5.35], [2.524, 7.428, 5.726], [0.857, 7.606, 7.663], [3.625, 1.691, 6.802], [9.263, 5.832, 5.933], [6.462, 6.332, 14.699], [4.147, 9.596, 11.72], [3.968, 3.304, 12.771], [7.328, 4.007, 12.586], [7.096, 6.564, 11.779], [1.061, 4.887, 7.9], [0.311, 9.806, 12.719], [0.24, 6.236, 8.293], [2.949, 3.075, 7.289], [9.174, 3.035, 8.03], [0.988, 7.881, 6.061], [7.856, 5.152, 11.544], [1.666, 3.599, 10.804], [4.939, 6.402, 5.402], [7.831, 2.153, 5.972], [9.637, 2.174, 10.844], [0.119, 6.332, 9.871], [4.55, 7.909, 7.483], [4.774, 1.91, 10.374], [6.599, 3.22, 8.03], [0.977, 0.293, 7.944], [2.572, 4.368, 8.163], [3.138, 3.889, 14.096], [0.091, 10.278, 9.226], [0.291, 5.984, 11.442], [7.424, 8.965, 10.525], [10.41, 6.859, 5.341], [5.338, 8.558, 12.128], [3.802, 6.824, 6.518], [8.162, 2.249, 10.155], [9.294, 2.764, 6.406], [7.773, 4.726, 9.946], [5.089, 1.95, 6.134], [6.374, 7.83, 11.091], [2.77, 4.05, 9.702], [7.906, 3.385, 9.007], [0.155, 3.334, 10.296], [3.947, 0.714, 8.036], [4.132, 0.559, 12.469], [9.305, 6.053, 7.557], [10.394, 0.851, 10.395], [6.349, 5.993, 7.512], [1.512, 4.943, 11.696], [3.848, 2.008, 11.761], [7.565, 9.588, 9.006], [6.233, 4.165, 5.576], [0.666, 7.364, 12.155], [6.339, 5.727, 5.906], [6.504, 0.295, 8.781], [4.96, 0.632, 9.31], [1.116, 8.84, 11.687], [2.498, 0.951, 5.891], [7.126, 8.416, 7.987], [6.422, 2.822, 6.443], [9.533, 4.225, 5.681], [9.398, 5.395, 11.973], [5.608, 7.211, 9.794], [2.263, 2.199, 11.372], [4.409, 9.858, 10.139], [5.906, 7.376, 8.218], [1.726, 2.801, 20.616], [8.736, 2.542, 20.704], [3.944, 5.192, 14.624], [8.84, 7.056, 24.231], [5.372, 8.356, 20.524], [1.836, 8.311, 22.646], [3.677, 9.592, 20.955], [1.839, 0.336, 22.841], [3.588, 9.723, 23.13], [5.338, 8.311, 22.648], [7.264, 5.266, 19.051], [0.092, 5.907, 24.654], [3.588, 3.1, 24.601], [8.839, 5.584, 22.844], [0.089, 8.346, 24.603], [5.337, 3.06, 22.645], [7.085, 3.099, 24.6], [7.088, 8.349, 24.606], [3.59, 0.66, 24.655], [9.018, 3.756, 19.123], [5.343, 4.526, 19.229], [7.178, 4.196, 20.963], [3.589, 4.471, 23.13], [0.089, 9.721, 23.132], [0.201, 4.343, 21.029], [1.545, 6.625, 19.441], [0.089, 3.098, 24.599], [7.088, 0.659, 24.659], [1.839, 3.061, 22.645], [7.083, 9.374, 21.067], [10.069, 1.236, 17.991], [3.589, 5.909, 24.657], [9.092, 6.478, 19.531], [8.838, 8.311, 22.648], [5.341, 0.335, 22.84], [8.014, 7.058, 15.532], [3.797, 7.064, 20.439], [5.338, 5.585, 22.841], [3.543, 4.187, 21.026], [7.088, 9.722, 23.134], [7.299, 3.427, 17.512], [1.84, 7.056, 24.228], [5.368, 2.868, 20.421], [8.696, 9.51, 18.892], [9.262, 2.945, 17.165], [8.838, 0.335, 22.845], [9.845, 9.608, 16.32], [5.339, 1.806, 24.228], [6.737, 7.004, 19.993], [8.838, 1.807, 24.23], [5.338, 7.056, 24.23], [7.087, 5.91, 24.654], [3.452, 1.704, 20.333], [3.624, 0.291, 18.909], [0.811, 3.029, 16.352], [0.089, 0.659, 24.655], [1.84, 1.808, 24.228], [10.055, 4.861, 17.244], [0.055, 8.936, 20.938], [1.966, 8.354, 20.427], [7.087, 4.472, 23.13], [8.781, 8.451, 14.25], [0.09, 4.472, 23.129], [1.546, 6.107, 16.137], [7.002, 1.675, 20.48], [1.872, 4.024, 18.982], [8.689, 8.259, 20.469], [1.841, 5.586, 22.838], [0.143, 5.229, 19.178], [3.585, 8.35, 24.6], [8.838, 3.06, 22.646], [3.422, 5.438, 19.322], [2.59, 1.133, 17.344], [9.012, 10.47, 17.53], [7.304, 8.781, 16.62], [5.663, 9.179, 16.864], [1.546, 4.314, 14.19], [0.944, 0.625, 15.036], [5.114, 3.872, 16.44], [6.472, 2.268, 14.785], [9.421, 2.328, 12.416], [5.289, 0.263, 16.365], [8.989, 3.356, 15.146], [1.857, 1.748, 15.945], [2.1, 9.554, 18.92], [0.076, 1.711, 20.639], [5.109, 5.76, 16.04], [0.53, 5.067, 15.542], [9.66, 5.996, 15.005], [5.119, 9.302, 18.644], [7.836, 1.112, 16.905], [5.162, 1.829, 18.441], [3.997, 6.081, 17.533], [8.523, 0.714, 14.092], [8.031, 2.645, 13.774], [4.83, 7.99, 16.069], [3.14, 2.516, 15.043], [6.916, 6.059, 17.172], [6.016, 2.249, 16.733], [9.827, 9.978, 14.331]]}, "structure_after_r2SCAN": {"cell_angstrom": [10.5, 10.5, 30.0], "elements": "Si O O O O O O O O O Si Si O Si O O O O O Si O O Si Si Si O O Si O O O O O Si Si Si Si O O O Si O Si O O Si O Si O O O O O O O Si Si O O Si O Si Si O O Si O O O O O Si Hf Hf O Hf Hf O O O Hf O Hf O O O O O O O O O O O Hf Hf O O O O O O O O O O O Hf O O O Hf O Hf Hf O Hf O O Hf O Hf Hf O O Hf O O Hf O O Hf Hf O Hf O O O Hf O Hf O O Hf O V O V O O O O O O O V O O Ta V O O O O O O Ta O O O Ta Ta", "tags": "0100100000001111101000011001101000111101010101101010101100100110000111101112121222122222222111221122211212211212121112121222111221112121111212211111111111111111111111111111", "positions_angstrom": [[1.001, 0.464, 6.339], [0.842, 9.079, 10.064], [0.733, 9.462, 5.712], [10.414, 1.648, 5.997], [2.864, 8.723, 11.802], [9.079, 9.995, 8.676], [3.467, 5.588, 7.551], [7.79, 6.24, 5.35], [2.524, 7.428, 5.726], [0.857, 7.606, 7.663], [3.625, 1.691, 6.802], [9.263, 5.832, 5.933], [7.376, 6.274, 14.694], [4.247, 9.523, 11.674], [4.428, 3.192, 12.753], [7.583, 3.948, 12.711], [7.129, 6.504, 11.788], [1.061, 4.887, 7.9], [0.752, 9.97, 12.672], [0.24, 6.236, 8.293], [2.949, 3.075, 7.289], [9.174, 3.035, 8.03], [0.988, 7.881, 6.061], [7.939, 5.112, 11.613], [1.745, 3.651, 10.877], [4.939, 6.402, 5.402], [7.831, 2.153, 5.972], [9.717, 2.146, 10.776], [0.14, 6.332, 9.874], [4.55, 7.909, 7.483], [4.825, 1.873, 10.338], [6.599, 3.22, 8.03], [0.977, 0.293, 7.944], [2.572, 4.368, 8.163], [3.905, 3.777, 14.2], [0.106, 10.242, 9.197], [0.342, 6.036, 11.449], [7.483, 8.923, 10.51], [10.41, 6.859, 5.341], [5.459, 8.543, 12.135], [3.802, 6.824, 6.518], [8.226, 2.227, 10.132], [9.294, 2.764, 6.406], [7.814, 4.682, 10.012], [5.089, 1.95, 6.134], [6.447, 7.78, 11.083], [2.79, 4.085, 9.713], [7.906, 3.385, 9.007], [0.239, 3.342, 10.357], [3.947, 0.714, 8.036], [4.157, 0.48, 12.419], [9.305, 6.053, 7.557], [10.499, 0.853, 10.325], [6.349, 5.993, 7.512], [1.548, 4.994, 11.762], [3.997, 1.972, 11.761], [7.565, 9.588, 9.006], [6.233, 4.165, 5.576], [0.665, 7.441, 12.138], [6.339, 5.727, 5.906], [6.504, 0.295, 8.781], [4.971, 0.605, 9.284], [1.266, 8.845, 11.621], [2.498, 0.951, 5.891], [7.126, 8.416, 7.987], [6.422, 2.822, 6.443], [9.533, 4.225, 5.681], [9.474, 5.439, 12.022], [5.645, 7.187, 9.797], [2.413, 2.32, 11.517], [4.486, 9.804, 10.099], [5.906, 7.376, 8.218], [2.754, 2.558, 20.592], [9.8, 2.344, 20.587], [4.84, 5.021, 14.659], [9.851, 6.762, 24.209], [6.371, 8.107, 20.526], [2.847, 8.016, 22.625], [4.669, 9.335, 20.941], [2.851, 0.041, 22.82], [4.6, 9.428, 23.109], [6.35, 8.016, 22.627], [8.25, 5.059, 19.035], [1.103, 5.612, 24.633], [4.6, 2.805, 24.58], [9.85, 5.289, 22.823], [1.1, 8.052, 24.582], [6.348, 2.765, 22.624], [8.096, 2.804, 24.579], [8.1, 8.054, 24.584], [4.601, 0.365, 24.633], [10.004, 3.661, 19.011], [6.337, 4.318, 19.274], [8.205, 3.949, 20.938], [4.6, 4.177, 23.108], [1.1, 9.426, 23.111], [1.164, 4.09, 20.982], [2.558, 6.379, 19.445], [1.101, 2.803, 24.578], [8.099, 0.364, 24.638], [2.851, 2.766, 22.624], [8.077, 9.113, 21.063], [10.555, 1.194, 18.23], [4.601, 5.614, 24.636], [10.116, 6.268, 19.452], [9.849, 8.016, 22.627], [6.352, 0.04, 22.819], [8.877, 7.099, 15.529], [4.805, 6.81, 20.454], [6.349, 5.291, 22.82], [4.536, 3.921, 21.013], [8.1, 9.427, 23.113], [8.147, 3.141, 17.664], [2.852, 6.761, 24.207], [6.41, 2.626, 20.419], [9.574, 9.231, 18.916], [10.054, 2.832, 17.043], [9.849, 0.04, 22.824], [10.732, 9.615, 16.465], [6.351, 1.512, 24.207], [7.752, 6.766, 20.012], [9.85, 1.512, 24.208], [6.35, 6.762, 24.209], [8.098, 5.615, 24.633], [4.423, 1.427, 20.357], [4.551, 0.047, 18.907], [1.432, 2.357, 16.169], [1.101, 0.364, 24.634], [2.851, 1.513, 24.207], [11.214, 4.579, 17.13], [1.055, 8.675, 20.918], [2.965, 8.099, 20.414], [8.099, 4.177, 23.108], [9.519, 8.669, 14.409], [1.101, 4.177, 23.108], [2.506, 6.289, 16.224], [8.052, 1.465, 20.422], [2.885, 3.798, 18.957], [9.687, 7.985, 20.474], [2.853, 5.291, 22.817], [1.166, 4.996, 19.152], [4.596, 8.055, 24.579], [9.849, 2.766, 22.625], [4.432, 5.201, 19.332], [3.403, 0.976, 17.462], [9.729, 10.302, 17.624], [8.151, 8.7, 16.724], [6.472, 9.001, 16.891], [2.36, 4.32, 14.362], [2.089, 0.127, 15.013], [6.165, 3.701, 16.352], [7.16, 1.862, 14.755], [9.565, 2.126, 12.364], [5.931, 0.066, 16.477], [9.407, 3.59, 15.204], [2.745, 1.396, 15.961], [3.081, 9.272, 18.89], [1.113, 1.477, 20.646], [6.087, 5.575, 16.023], [1.473, 5.278, 15.61], [10.604, 6.192, 15.088], [6.061, 9.062, 18.663], [8.504, 0.845, 16.849], [6.046, 1.65, 18.486], [5.014, 5.844, 17.545], [9.731, 1.093, 14.535], [8.533, 2.683, 13.861], [5.704, 7.794, 16.086], [3.934, 2.422, 15.152], [7.911, 5.883, 17.158], [6.853, 2.003, 16.787], [10.701, 10.119, 14.467]]}, "run_times": ["melt and quench of 2 cells with the learned potential PET-MAD, 64 runs (172 atoms): 1,992 to 7,139 s each on 4 vCPUs (AMD EPYC, Intel Xeon).", "r²SCAN relaxation, 128 runs (172 atoms): 123 to 1,000 s each on 16 vCPUs (AMD EPYC, Intel Xeon).", "HSE06 single point, 4 runs (172 atoms): 624 to 1,039 s each on 16 vCPUs (AMD EPYC, Intel Xeon)."]}